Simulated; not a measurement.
{"material": "amorphous Al₀.₉Zn₀.₁O₁.₄₅ on 4H-SiC", "family": "amorphous insulators on GaN and silicon carbide", "design": {"channel": "4H-SiC", "host": "Al", "guest": "Zn", "share": 0.1, "nitrogen": 0}, "what": "one periodic stack of amorphous Al₀.₉Zn₀.₁O₁.₄₅ and 4H-SiC(0001), with two interfaces", "formula": "Al44Zn5C120H24O83Si120", "method": "Quenched from the melt with the learned potential PET-MAD, and partly relaxed in r²SCAN with the channel's inner planes held. The barriers use this stack's line-up, HSE06 edges for the channel, and dielectric-dependent PBE0 edges for the vibrating glass. The channel is two mirrored halves, whose backs are capped with hydrogen and face each other across a gap.", "check_against_measurements": {"summary": "Barriers for holes were compared with 18 photoemission values from three groups, mostly of simple oxides on GaN. A change of insulator within one group's values was 0.63 eV off, against 1.03 eV for predicting no change, but among the metal oxides alone it was hardly better than predicting no change. Barriers for electrons failed the same check (1.6 eV off, no better than no change), and oxynitrides, the interface's own dipole and the other properties are unchecked.", "properties": {"barrier for holes": {"bar": "missed, with an error in a change of 0.63 eV, where 0.5 was allowed and predicting no change gives 1.03", "least_change_taken_as_resolved": "0.65 eV"}}, "failed": {"barrier for electrons": "an error in a change of 1.63 eV, against a bar of 0.50 and 1.60 for predicting no change"}}, "known_limit": "Against 12 measured cases on GaN and SiC, ten of this method's conduction edges were within about 0.8 eV, as often high as low. MgO's was about 3 eV too low, and that of an oxide of Al and Ti 1.5 eV too high. So a change in the barrier for electrons between insulators was no better than predicting none.", "caveats": ["By our own rule, a cell is partly crystallised if its cations' strongest Bragg peak is over half a perfect crystal's. Glassy ones have 0.15 to 0.4 of it, and some lie between.", "The hybrid's gaps of these glasses can miss those of real films by about 2 eV either way. Silica's is 9.9 eV against a measured 8.9 (Afanas'ev and Stesmans, 2000), and MgO's barriers on GaN are 2.3 eV for holes and 0.1 for electrons, against a measured 1.2 and 2.8 (Supardan and colleagues, 2019)."], "against_photoemission": "This very pair wasn't compared. In the check's Al₂O₃ on 4H-SiC, the insulator's conduction edge over the channel's valence edge is 0.82 eV below one group's measured value, and the barrier for holes is 0.71 eV above one group's measured value. This design may miss by another amount.", "quench_ps": 13.8, "partly_crystallised": false, "strongest_bragg_peak_of_the_cations": 0.264, "barriers_ev": {"electrons": 0.533, "holes": 3.15}, "r2scan_gap_at_one_k_point_ev": 3.085, "largest_force_left_ev_angstrom": 0.069, "structure_from_learned_potential": {"lattice_angstrom": [[9.228, 5.328, 0.0], [-9.228, 5.328, 0.0], [0.0, 0.0, 44.714]], "sites_fractional": [["Si", 0.0061, 0.5044, 0.612], ["Si", 0.1672, 0.8375, 0.6131], ["Si", 0.9962, 0.0044, 0.6136], ["Si", 0.1681, 0.3324, 0.6116], ["Si", 0.3344, 0.6657, 0.6123], ["Si", 0.3374, 0.1755, 0.6166], ["Si", 0.5081, 0.5045, 0.6136], ["Si", 0.6654, 0.8358, 0.6127], ["Si", 0.4925, 0.999, 0.6149], ["Si", 0.6742, 0.3355, 0.6118], ["Si", 0.8348, 0.6689, 0.6111], ["Si", 0.8361, 0.1719, 0.613], ["C", 0.1703, 0.671, 0.5988], ["C", 0.3316, 0.0055, 0.5999], ["C", 0.1673, 0.1662, 0.5997], ["C", 0.3373, 0.4999, 0.5992], ["C", 0.4985, 0.8345, 0.5995], ["C", 0.505, 0.3365, 0.5998], ["C", 0.6692, 0.671, 0.5982], ["C", 0.8314, 0.0028, 0.5988], ["C", 0.6652, 0.1644, 0.5998], ["C", 0.8391, 0.5038, 0.5978], ["C", 0.0004, 0.8379, 0.5996], ["C", 0.003, 0.3368, 0.598], ["Si", 0.1674, 0.6675, 0.5565], ["Si", 0.333, 0.0016, 0.5574], ["Si", 0.167, 0.166, 0.5571], ["Si", 0.3343, 0.4998, 0.5566], ["Si", 0.4996, 0.8338, 0.5569], ["Si", 0.5004, 0.3334, 0.5572], ["Si", 0.6668, 0.6672, 0.5563], ["Si", 0.8328, 0.0005, 0.5566], ["Si", 0.6659, 0.1656, 0.557], ["Si", 0.8343, 0.5005, 0.556], ["Si", 0.0003, 0.8347, 0.5568], ["Si", 0.0003, 0.3338, 0.5562], ["C", 0.1667, 0.5, 0.5426], ["C", 0.3333, 0.8333, 0.5426], ["C", 0.1667, 1.0, 0.5426], ["C", 0.3333, 0.3333, 0.5426], ["C", 0.5, 0.6667, 0.5426], ["C", 0.5, 0.1667, 0.5426], ["C", 0.6667, 0.5, 0.5426], ["C", 0.8333, 0.8333, 0.5426], ["C", 0.6667, 1.0, 0.5426], ["C", 0.8333, 0.3333, 0.5426], ["C", 0.0, 0.6667, 0.5426], ["C", 0.0, 0.1667, 0.5426], ["Si", 0.1667, 0.5, 0.5003], ["Si", 0.3333, 0.8333, 0.5003], ["Si", 0.1667, 1.0, 0.5003], ["Si", 0.3333, 0.3333, 0.5003], ["Si", 0.5, 0.6667, 0.5003], ["Si", 0.5, 0.1667, 0.5003], ["Si", 0.6667, 0.5, 0.5003], ["Si", 0.8333, 0.8333, 0.5003], ["Si", 0.6667, 1.0, 0.5003], ["Si", 0.8333, 0.3333, 0.5003], ["Si", 0.0, 0.6667, 0.5003], ["Si", 0.0, 0.1667, 0.5003], ["C", 0.1667, 0.6667, 0.4862], ["C", 0.3333, 0.0, 0.4862], ["C", 0.1667, 0.1667, 0.4862], ["C", 0.3333, 0.5, 0.4862], ["C", 0.5, 0.8333, 0.4862], ["C", 0.5, 0.3333, 0.4862], ["C", 0.6667, 0.6667, 0.4862], ["C", 0.8333, 0.0, 0.4862], ["C", 0.6667, 0.1667, 0.4862], ["C", 0.8333, 0.5, 0.4862], ["C", 0.0, 0.8333, 0.4862], ["C", 0.0, 0.3333, 0.4862], ["Si", 0.1667, 0.6667, 0.4439], ["Si", 0.3333, 0.0, 0.4439], ["Si", 0.1667, 0.1667, 0.4439], ["Si", 0.3333, 0.5, 0.4439], ["Si", 0.5, 0.8333, 0.4439], ["Si", 0.5, 0.3333, 0.4439], ["Si", 0.6667, 0.6667, 0.4439], ["Si", 0.8333, 0.0, 0.4439], ["Si", 0.6667, 0.1667, 0.4439], ["Si", 0.8333, 0.5, 0.4439], ["Si", 0.0, 0.8333, 0.4439], ["Si", 0.0, 0.3333, 0.4439], ["C", 1.0, 0.5, 0.43], ["C", 0.1667, 0.8333, 0.43], ["C", 0.0, 0.0, 0.43], ["C", 0.1667, 0.3333, 0.43], ["C", 0.3333, 0.6667, 0.43], ["C", 0.3333, 0.1667, 0.43], ["C", 0.5, 0.5, 0.43], ["C", 0.6667, 0.8333, 0.43], ["C", 0.5, 1.0, 0.43], ["C", 0.6667, 0.3333, 0.43], ["C", 0.8333, 0.6667, 0.43], ["C", 0.8333, 0.1667, 0.43], ["Si", 1.0, 0.5, 0.3876], ["Si", 0.1667, 0.8333, 0.3876], ["Si", 0.0, 0.0, 0.3876], ["Si", 0.1667, 0.3333, 0.3876], ["Si", 0.3333, 0.6667, 0.3876], ["Si", 0.3333, 0.1667, 0.3876], ["Si", 0.5, 0.5, 0.3876], ["Si", 0.6667, 0.8333, 0.3876], ["Si", 0.5, 1.0, 0.3876], ["Si", 0.6667, 0.3333, 0.3876], ["Si", 0.8333, 0.6667, 0.3876], ["Si", 0.8333, 0.1667, 0.3876], ["C", 0.1667, 0.6667, 0.3735], ["C", 0.3333, 0.0, 0.3735], ["C", 0.1667, 0.1667, 0.3735], ["C", 0.3333, 0.5, 0.3735], ["C", 0.5, 0.8333, 0.3735], ["C", 0.5, 0.3333, 0.3735], ["C", 0.6667, 0.6667, 0.3735], ["C", 0.8333, 0.0, 0.3735], ["C", 0.6667, 0.1667, 0.3735], ["C", 0.8333, 0.5, 0.3735], ["C", 0.0, 0.8333, 0.3735], ["C", 0.0, 0.3333, 0.3735], ["H", 0.1667, 0.6667, 0.3496], ["H", 0.3333, 0.0, 0.3496], ["H", 0.1667, 0.1667, 0.3496], ["H", 0.3333, 0.5, 0.3496], ["H", 0.5, 0.8333, 0.3496], ["H", 0.5, 0.3333, 0.3496], ["H", 0.6667, 0.6667, 0.3496], ["H", 0.8333, 0.0, 0.3496], ["H", 0.6667, 0.1667, 0.3496], ["H", 0.8333, 0.5, 0.3496], ["H", 0.0, 0.8333, 0.3496], ["H", 0.0, 0.3333, 0.3496], ["Si", 0.9991, 0.5045, 0.0007], ["Si", 0.1659, 0.8373, 0.9996], ["Si", 0.0045, 0.0041, 0.9985], ["Si", 0.1639, 0.3349, 0.9996], ["Si", 0.3323, 0.6696, 0.0005], ["Si", 0.3375, 0.174, 0.0006], ["Si", 0.5012, 0.5087, 0.9996], ["Si", 0.6637, 0.8384, 0.0002], ["Si", 0.4997, 0.0059, 0.0003], ["Si", 0.6695, 0.3378, 0.9999], ["Si", 0.8285, 0.669, 0.9994], ["Si", 0.8318, 0.1703, 0.9999], ["C", 0.1663, 0.6703, 0.0138], ["C", 0.3336, 0.0048, 0.014], ["C", 0.1683, 0.1706, 0.0136], ["C", 0.3318, 0.5009, 0.0137], ["C", 0.4982, 0.8383, 0.0143], ["C", 0.5042, 0.3415, 0.0133], ["C", 0.6648, 0.6724, 0.0143], ["C", 0.8354, 0.0039, 0.0125], ["C", 0.6672, 0.1709, 0.0143], ["C", 0.8324, 0.5037, 0.014], ["C", 0.9977, 0.8353, 0.0133], ["C", 0.9988, 0.3357, 0.0139], ["Si", 0.1666, 0.6674, 0.0562], ["Si", 0.3333, 0.0006, 0.0563], ["Si", 0.1668, 0.1671, 0.0561], ["Si", 0.3331, 0.4998, 0.0562], ["Si", 0.4995, 0.8342, 0.0564], ["Si", 0.501, 0.3351, 0.0561], ["Si", 0.6662, 0.6677, 0.0563], ["Si", 0.834, 0.0005, 0.0557], ["Si", 0.6669, 0.1675, 0.0565], ["Si", 0.833, 0.5005, 0.0563], ["Si", 0.9993, 0.8337, 0.0558], ["Si", 0.9998, 0.3335, 0.0562], ["C", 0.1667, 0.5, 0.0703], ["C", 0.3333, 0.8333, 0.0703], ["C", 0.1667, 1.0, 0.0703], ["C", 0.3333, 0.3333, 0.0703], ["C", 0.5, 0.6667, 0.0703], ["C", 0.5, 0.1667, 0.0703], ["C", 0.6667, 0.5, 0.0703], ["C", 0.8333, 0.8333, 0.0703], ["C", 0.6667, 1.0, 0.0703], ["C", 0.8333, 0.3333, 0.0703], ["C", 0.0, 0.6667, 0.0703], ["C", 0.0, 0.1667, 0.0703], ["Si", 0.1667, 0.5, 0.1126], ["Si", 0.3333, 0.8333, 0.1126], ["Si", 0.1667, 1.0, 0.1126], ["Si", 0.3333, 0.3333, 0.1126], ["Si", 0.5, 0.6667, 0.1126], ["Si", 0.5, 0.1667, 0.1126], ["Si", 0.6667, 0.5, 0.1126], ["Si", 0.8333, 0.8333, 0.1126], ["Si", 0.6667, 1.0, 0.1126], ["Si", 0.8333, 0.3333, 0.1126], ["Si", 0.0, 0.6667, 0.1126], ["Si", 0.0, 0.1667, 0.1126], ["C", 0.1667, 0.6667, 0.1267], ["C", 0.3333, 0.0, 0.1267], ["C", 0.1667, 0.1667, 0.1267], ["C", 0.3333, 0.5, 0.1267], ["C", 0.5, 0.8333, 0.1267], ["C", 0.5, 0.3333, 0.1267], ["C", 0.6667, 0.6667, 0.1267], ["C", 0.8333, 0.0, 0.1267], ["C", 0.6667, 0.1667, 0.1267], ["C", 0.8333, 0.5, 0.1267], ["C", 0.0, 0.8333, 0.1267], ["C", 0.0, 0.3333, 0.1267], ["Si", 0.1667, 0.6667, 0.1689], ["Si", 0.3333, 0.0, 0.1689], ["Si", 0.1667, 0.1667, 0.1689], ["Si", 0.3333, 0.5, 0.1689], ["Si", 0.5, 0.8333, 0.1689], ["Si", 0.5, 0.3333, 0.1689], ["Si", 0.6667, 0.6667, 0.1689], ["Si", 0.8333, 0.0, 0.1689], ["Si", 0.6667, 0.1667, 0.1689], ["Si", 0.8333, 0.5, 0.1689], ["Si", 0.0, 0.8333, 0.1689], ["Si", 0.0, 0.3333, 0.1689], ["C", 1.0, 0.5, 0.1829], ["C", 0.1667, 0.8333, 0.1829], ["C", 0.0, 0.0, 0.1829], ["C", 0.1667, 0.3333, 0.1829], ["C", 0.3333, 0.6667, 0.1829], ["C", 0.3333, 0.1667, 0.1829], ["C", 0.5, 0.5, 0.1829], ["C", 0.6667, 0.8333, 0.1829], ["C", 0.5, 1.0, 0.1829], ["C", 0.6667, 0.3333, 0.1829], ["C", 0.8333, 0.6667, 0.1829], ["C", 0.8333, 0.1667, 0.1829], ["Si", 1.0, 0.5, 0.2252], ["Si", 0.1667, 0.8333, 0.2252], ["Si", 0.0, 0.0, 0.2252], ["Si", 0.1667, 0.3333, 0.2252], ["Si", 0.3333, 0.6667, 0.2252], ["Si", 0.3333, 0.1667, 0.2252], ["Si", 0.5, 0.5, 0.2252], ["Si", 0.6667, 0.8333, 0.2252], ["Si", 0.5, 1.0, 0.2252], ["Si", 0.6667, 0.3333, 0.2252], ["Si", 0.8333, 0.6667, 0.2252], ["Si", 0.8333, 0.1667, 0.2252], ["C", 0.1667, 0.6667, 0.2393], ["C", 0.3333, 0.0, 0.2393], ["C", 0.1667, 0.1667, 0.2393], ["C", 0.3333, 0.5, 0.2393], ["C", 0.5, 0.8333, 0.2393], ["C", 0.5, 0.3333, 0.2393], ["C", 0.6667, 0.6667, 0.2393], ["C", 0.8333, 0.0, 0.2393], ["C", 0.6667, 0.1667, 0.2393], ["C", 0.8333, 0.5, 0.2393], ["C", 0.0, 0.8333, 0.2393], ["C", 0.0, 0.3333, 0.2393], ["H", 0.1667, 0.6667, 0.2633], ["H", 0.3333, 0.0, 0.2633], ["H", 0.1667, 0.1667, 0.2633], ["H", 0.3333, 0.5, 0.2633], ["H", 0.5, 0.8333, 0.2633], ["H", 0.5, 0.3333, 0.2633], ["H", 0.6667, 0.6667, 0.2633], ["H", 0.8333, 0.0, 0.2633], ["H", 0.6667, 0.1667, 0.2633], ["H", 0.8333, 0.5, 0.2633], ["H", 0.0, 0.8333, 0.2633], ["H", 0.0, 0.3333, 0.2633], ["O", 0.8482, 0.0415, 0.6972], ["O", 0.6209, 0.0045, 0.7441], ["O", 0.5059, 0.9153, 0.8013], ["Al", 0.801, 0.5485, 0.782], ["O", 0.6199, 0.1457, 0.915], ["Al", 0.9801, 0.1874, 0.9341], ["O", 0.4557, 0.1484, 0.7678], ["O", 0.6437, 0.3308, 0.8668], ["Al", 0.3659, 0.2445, 0.7684], ["O", 0.5466, 0.5294, 0.8605], ["Al", 0.8682, 0.3504, 0.6719], ["O", 0.3541, 0.1853, 0.9639], ["O", 0.4737, 0.6707, 0.7463], ["O", 0.6374, 0.7349, 0.8242], ["O", 0.3075, 0.0477, 0.9184], ["O", 0.958, 0.8831, 0.8138], ["O", 0.9704, 0.0131, 0.6501], ["Al", 0.8461, 0.3777, 0.9391], ["O", 0.1381, 0.1403, 0.7015], ["Al", 0.1219, 0.9585, 0.7096], ["Al", 0.398, 0.976, 0.7789], ["Al", 0.8336, 0.8589, 0.912], ["Al", 0.6761, 0.5374, 0.9366], ["Al", 0.0687, 0.5793, 0.817], ["O", 0.0912, 0.284, 0.8341], ["O", 0.6611, 0.6873, 0.9145], ["O", 0.3362, 0.2392, 0.8691], ["Zn", 0.3151, 0.3371, 0.935], ["Al", 0.3602, 0.4889, 0.7328], ["Al", 0.467, 0.827, 0.7343], ["O", 0.8573, 0.1971, 0.6493], ["Zn", 0.6866, 0.7444, 0.7396], ["O", 0.5662, 0.3659, 0.6957], ["O", 0.7489, 0.251, 0.7032], ["O", 0.3916, 0.3667, 0.7983], ["Al", 0.5276, 0.524, 0.8191], ["O", 0.0266, 0.0174, 0.9615], ["O", 0.1513, 0.3271, 0.9624], ["O", 0.3391, 0.5297, 0.6955], ["O", 0.8189, 0.8487, 0.8711], ["O", 0.1662, 0.8479, 0.9637], ["Al", 0.7812, 0.8096, 0.7981], ["O", 0.1628, 0.3269, 0.6485], ["O", 0.5194, 0.3691, 0.9189], ["O", 0.3447, 0.2003, 0.6525], ["O", 0.8218, 0.0133, 0.9214], ["O", 0.4734, 0.756, 0.8642], ["Al", 0.8128, 0.8782, 0.6776], ["Al", 0.6767, 0.4905, 0.667], ["O", 0.658, 0.8291, 0.6497], ["O", 0.4625, 0.9839, 0.6503], ["Al", 0.6245, 0.7208, 0.8671], ["O", 0.0194, 0.5064, 0.6497], ["O", 0.1474, 0.7714, 0.7007], ["Al", 0.7816, 0.1257, 0.7217], ["O", 0.5081, 0.5269, 0.9618], ["O", 0.6729, 0.3341, 0.9617], ["O", 0.13, 0.1985, 0.9116], ["Al", 0.6925, 0.0289, 0.7828], ["O", 0.2093, 0.4024, 0.7577], ["O", 0.9284, 0.2248, 0.7464], ["Al", 0.9592, 0.835, 0.8523], ["Al", 0.8995, 0.2574, 0.833], ["O", 0.8002, 0.186, 0.8008], ["Al", 0.0391, 0.4077, 0.7577], ["O", 0.7081, 0.3558, 0.648], ["O", 0.8233, 0.1699, 0.9626], ["O", 0.9913, 0.4993, 0.9642], ["O", 0.33, 0.6458, 0.6494], ["O", 0.336, 0.6605, 0.9643], ["O", 0.0881, 0.8747, 0.7481], ["Al", 0.4321, 0.7469, 0.8247], ["O", 0.7427, 0.4195, 0.7551], ["O", 0.7517, 0.6766, 0.7716], ["Zn", 0.0903, 0.1897, 0.7406], ["Al", 0.7893, 0.4802, 0.8476], ["Al", 0.6265, 0.1537, 0.8746], ["Al", 0.1869, 0.4803, 0.6707], ["Al", 0.6478, 0.9997, 0.9376], ["O", 0.3142, 0.04, 0.7004], ["O", 0.6424, 0.8402, 0.9637], ["O", 0.8036, 0.6553, 0.9637], ["O", 0.9946, 0.8382, 0.9145], ["O", 0.2446, 0.7238, 0.8319], ["O", 0.6958, 0.5037, 0.8166], ["Al", 0.5098, 0.372, 0.8795], ["Al", 0.9866, 0.7036, 0.6759], ["O", 0.0906, 0.455, 0.7961], ["O", 0.3746, 0.5672, 0.8154], ["O", 0.4356, 0.8222, 0.6959], ["O", 0.3457, 0.5591, 0.9141], ["O", 0.9279, 0.4407, 0.8399], ["Al", 0.4876, 0.1633, 0.9401], ["Al", 0.4925, 0.7014, 0.6767], ["O", 0.3781, 0.3288, 0.7325], ["O", 0.3215, 0.8298, 0.753], ["O", 0.156, 0.8247, 0.65], ["O", 0.5145, 0.0286, 0.9634], ["Al", 0.3252, 0.8981, 0.6783], ["O", 0.7731, 0.9268, 0.7737], ["Al", 0.4941, 0.6845, 0.9413], ["O", 0.426, 0.0268, 0.8622], ["Al", 0.1012, 0.9475, 0.7849], ["O", 0.9144, 0.657, 0.8642], ["O", 0.6569, 0.7354, 0.698], ["O", 0.8324, 0.5182, 0.9177], ["Al", 0.2984, 0.0687, 0.8806], ["O", 0.1699, 0.6851, 0.9016], ["O", 0.8426, 0.5247, 0.6916], ["Al", 0.9944, 0.6703, 0.9021], ["Al", 0.7158, 0.3856, 0.7182], ["Zn", 0.1575, 0.5125, 0.9369], ["O", 0.8329, 0.6605, 0.6483], ["Zn", 0.1501, 0.2537, 0.8713], ["Al", 0.1391, 0.9627, 0.9405], ["O", 0.951, 0.8394, 0.6926], ["O", 0.15, 0.9296, 0.8601], ["O", 0.7744, 0.1532, 0.8607], ["O", 0.2506, 0.947, 0.8028], ["Al", 0.1379, 0.7366, 0.7397], ["Al", 0.2273, 0.4004, 0.8019], ["Al", 0.2768, 0.9005, 0.8386], ["O", 0.9692, 0.3398, 0.9194], ["O", 0.0298, 0.3487, 0.6907], ["Al", 0.0101, 0.1764, 0.6742], ["O", 0.5033, 0.839, 0.9193], ["Al", 0.3532, 0.7175, 0.8968], ["Al", 0.3717, 0.2297, 0.693], ["O", 0.0525, 0.5544, 0.7406], ["O", 0.1696, 0.1285, 0.7738], ["O", 0.5369, 0.5206, 0.65], ["O", 0.9815, 0.6475, 0.7956]]}, "structure_after_r2scan": {"lattice_angstrom": [[9.228, 5.328, 0.0], [-9.228, 5.328, 0.0], [0.0, 0.0, 44.714]], "sites_fractional": [["Si", 0.0037, 0.5016, 0.6121], ["Si", 0.1669, 0.8336, 0.613], ["Si", 0.9957, 0.0004, 0.6134], ["Si", 0.1668, 0.3288, 0.6115], ["Si", 0.3328, 0.6611, 0.6125], ["Si", 0.3362, 0.1711, 0.6165], ["Si", 0.5067, 0.5016, 0.6136], ["Si", 0.6655, 0.8324, 0.6128], ["Si", 0.4918, 0.9945, 0.615], ["Si", 0.6725, 0.332, 0.6119], ["Si", 0.8336, 0.6648, 0.6112], ["Si", 0.8351, 0.1686, 0.6129], ["C", 0.1694, 0.6674, 0.5989], ["C", 0.3315, 0.0022, 0.5999], ["C", 0.1666, 0.1631, 0.5996], ["C", 0.336, 0.4965, 0.5991], ["C", 0.498, 0.8306, 0.5997], ["C", 0.5037, 0.3338, 0.6], ["C", 0.6686, 0.6679, 0.5983], ["C", 0.831, 0.0, 0.5989], ["C", 0.6642, 0.1614, 0.5999], ["C", 0.8371, 0.5004, 0.5977], ["C", 0.9996, 0.8342, 0.5997], ["C", 0.002, 0.3343, 0.5982], ["Si", 0.1673, 0.6668, 0.5566], ["Si", 0.3329, 0.001, 0.5574], ["Si", 0.1668, 0.1653, 0.557], ["Si", 0.3342, 0.4992, 0.5567], ["Si", 0.4995, 0.833, 0.557], ["Si", 0.5002, 0.333, 0.5572], ["Si", 0.6668, 0.6667, 0.5564], ["Si", 0.8326, 1.0, 0.5567], ["Si", 0.6656, 0.1649, 0.5571], ["Si", 0.8342, 0.5, 0.556], ["Si", 0.0001, 0.834, 0.5568], ["Si", 0.0002, 0.3336, 0.5563], ["C", 0.1667, 0.5, 0.5426], ["C", 0.3333, 0.8333, 0.5426], ["C", 0.1667, 1.0, 0.5426], ["C", 0.3333, 0.3333, 0.5426], ["C", 0.5, 0.6667, 0.5426], ["C", 0.5, 0.1667, 0.5426], ["C", 0.6667, 0.5, 0.5426], ["C", 0.8333, 0.8333, 0.5426], ["C", 0.6667, 1.0, 0.5426], ["C", 0.8333, 0.3333, 0.5426], ["C", 0.0, 0.6667, 0.5426], ["C", 0.0, 0.1667, 0.5426], ["Si", 0.1667, 0.5, 0.5003], ["Si", 0.3333, 0.8333, 0.5003], ["Si", 0.1667, 1.0, 0.5003], ["Si", 0.3333, 0.3333, 0.5003], ["Si", 0.5, 0.6667, 0.5003], ["Si", 0.5, 0.1667, 0.5003], ["Si", 0.6667, 0.5, 0.5003], ["Si", 0.8333, 0.8333, 0.5003], ["Si", 0.6667, 1.0, 0.5003], ["Si", 0.8333, 0.3333, 0.5003], ["Si", 0.0, 0.6667, 0.5003], ["Si", 0.0, 0.1667, 0.5003], ["C", 0.1667, 0.6667, 0.4862], ["C", 0.3333, 0.0, 0.4862], ["C", 0.1667, 0.1667, 0.4862], ["C", 0.3333, 0.5, 0.4862], ["C", 0.5, 0.8333, 0.4862], ["C", 0.5, 0.3333, 0.4862], ["C", 0.6667, 0.6667, 0.4862], ["C", 0.8333, 0.0, 0.4862], ["C", 0.6667, 0.1667, 0.4862], ["C", 0.8333, 0.5, 0.4862], ["C", 0.0, 0.8333, 0.4862], ["C", 0.0, 0.3333, 0.4862], ["Si", 0.1667, 0.6667, 0.4439], ["Si", 0.3333, 0.0, 0.4439], ["Si", 0.1667, 0.1667, 0.4439], ["Si", 0.3333, 0.5, 0.4439], ["Si", 0.5, 0.8333, 0.4439], ["Si", 0.5, 0.3333, 0.4439], ["Si", 0.6667, 0.6667, 0.4439], ["Si", 0.8333, 0.0, 0.4439], ["Si", 0.6667, 0.1667, 0.4439], ["Si", 0.8333, 0.5, 0.4439], ["Si", 0.0, 0.8333, 0.4439], ["Si", 0.0, 0.3333, 0.4439], ["C", 1.0, 0.5, 0.43], ["C", 0.1667, 0.8333, 0.43], ["C", 0.0, 0.0, 0.43], ["C", 0.1667, 0.3333, 0.43], ["C", 0.3333, 0.6667, 0.43], ["C", 0.3333, 0.1667, 0.43], ["C", 0.5, 0.5, 0.43], ["C", 0.6667, 0.8333, 0.43], ["C", 0.5, 1.0, 0.43], ["C", 0.6667, 0.3333, 0.43], ["C", 0.8333, 0.6667, 0.43], ["C", 0.8333, 0.1667, 0.43], ["Si", 1.0, 0.5, 0.3876], ["Si", 0.1667, 0.8333, 0.3876], ["Si", 0.0, 0.0, 0.3876], ["Si", 0.1667, 0.3333, 0.3876], ["Si", 0.3333, 0.6667, 0.3876], ["Si", 0.3333, 0.1667, 0.3876], ["Si", 0.5, 0.5, 0.3876], ["Si", 0.6667, 0.8333, 0.3876], ["Si", 0.5, 1.0, 0.3876], ["Si", 0.6667, 0.3333, 0.3876], ["Si", 0.8333, 0.6667, 0.3876], ["Si", 0.8333, 0.1667, 0.3876], ["C", 0.1667, 0.6667, 0.3735], ["C", 0.3333, 0.0, 0.3735], ["C", 0.1667, 0.1667, 0.3735], ["C", 0.3333, 0.5, 0.3735], ["C", 0.5, 0.8333, 0.3735], ["C", 0.5, 0.3333, 0.3735], ["C", 0.6667, 0.6667, 0.3735], ["C", 0.8333, 0.0, 0.3735], ["C", 0.6667, 0.1667, 0.3735], ["C", 0.8333, 0.5, 0.3735], ["C", 0.0, 0.8333, 0.3735], ["C", 0.0, 0.3333, 0.3735], ["H", 0.1667, 0.6667, 0.3496], ["H", 0.3333, 0.0, 0.3496], ["H", 0.1667, 0.1667, 0.3496], ["H", 0.3333, 0.5, 0.3496], ["H", 0.5, 0.8333, 0.3496], ["H", 0.5, 0.3333, 0.3496], ["H", 0.6667, 0.6667, 0.3496], ["H", 0.8333, 0.0, 0.3496], ["H", 0.6667, 0.1667, 0.3496], ["H", 0.8333, 0.5, 0.3496], ["H", 0.0, 0.8333, 0.3496], ["H", 0.0, 0.3333, 0.3496], ["Si", 0.9985, 0.5005, 0.0006], ["Si", 0.1646, 0.8326, 0.9997], ["Si", 0.0033, 0.9995, 0.9986], ["Si", 0.1629, 0.3306, 0.9997], ["Si", 0.3315, 0.6651, 0.0003], ["Si", 0.3358, 0.169, 0.0006], ["Si", 0.4999, 0.5035, 0.9997], ["Si", 0.6621, 0.8335, 0.0], ["Si", 0.4985, 0.0011, 0.0004], ["Si", 0.6683, 0.3337, 0.0], ["Si", 0.8273, 0.6645, 0.9992], ["Si", 0.831, 0.1667, 0.9998], ["C", 0.1657, 0.6666, 0.0137], ["C", 0.3324, 0.0006, 0.0141], ["C", 0.1672, 0.1666, 0.0137], ["C", 0.331, 0.4971, 0.0138], ["C", 0.4973, 0.8343, 0.0143], ["C", 0.5027, 0.337, 0.0133], ["C", 0.664, 0.6685, 0.0142], ["C", 0.8342, 0.0001, 0.0123], ["C", 0.6661, 0.1671, 0.0142], ["C", 0.832, 0.5002, 0.014], ["C", 0.9965, 0.8313, 0.0133], ["C", 0.998, 0.3323, 0.014], ["Si", 0.1665, 0.6667, 0.0561], ["Si", 0.3331, 0.9998, 0.0562], ["Si", 0.1667, 0.1664, 0.0561], ["Si", 0.3329, 0.4991, 0.0561], ["Si", 0.4992, 0.8335, 0.0563], ["Si", 0.5008, 0.3344, 0.0561], ["Si", 0.6661, 0.667, 0.0562], ["Si", 0.8337, 0.9998, 0.0556], ["Si", 0.6668, 0.167, 0.0564], ["Si", 0.8329, 0.5, 0.0562], ["Si", 0.9989, 0.8328, 0.0558], ["Si", 0.9996, 0.3329, 0.0562], ["C", 0.1667, 0.5, 0.0703], ["C", 0.3333, 0.8333, 0.0703], ["C", 0.1667, 1.0, 0.0703], ["C", 0.3333, 0.3333, 0.0703], ["C", 0.5, 0.6667, 0.0703], ["C", 0.5, 0.1667, 0.0703], ["C", 0.6667, 0.5, 0.0703], ["C", 0.8333, 0.8333, 0.0703], ["C", 0.6667, 1.0, 0.0703], ["C", 0.8333, 0.3333, 0.0703], ["C", 0.0, 0.6667, 0.0703], ["C", 0.0, 0.1667, 0.0703], ["Si", 0.1667, 0.5, 0.1126], ["Si", 0.3333, 0.8333, 0.1126], ["Si", 0.1667, 1.0, 0.1126], ["Si", 0.3333, 0.3333, 0.1126], ["Si", 0.5, 0.6667, 0.1126], ["Si", 0.5, 0.1667, 0.1126], ["Si", 0.6667, 0.5, 0.1126], ["Si", 0.8333, 0.8333, 0.1126], ["Si", 0.6667, 1.0, 0.1126], ["Si", 0.8333, 0.3333, 0.1126], ["Si", 0.0, 0.6667, 0.1126], ["Si", 0.0, 0.1667, 0.1126], ["C", 0.1667, 0.6667, 0.1267], ["C", 0.3333, 0.0, 0.1267], ["C", 0.1667, 0.1667, 0.1267], ["C", 0.3333, 0.5, 0.1267], ["C", 0.5, 0.8333, 0.1267], ["C", 0.5, 0.3333, 0.1267], ["C", 0.6667, 0.6667, 0.1267], ["C", 0.8333, 0.0, 0.1267], ["C", 0.6667, 0.1667, 0.1267], ["C", 0.8333, 0.5, 0.1267], ["C", 0.0, 0.8333, 0.1267], ["C", 0.0, 0.3333, 0.1267], ["Si", 0.1667, 0.6667, 0.1689], ["Si", 0.3333, 0.0, 0.1689], ["Si", 0.1667, 0.1667, 0.1689], ["Si", 0.3333, 0.5, 0.1689], ["Si", 0.5, 0.8333, 0.1689], ["Si", 0.5, 0.3333, 0.1689], ["Si", 0.6667, 0.6667, 0.1689], ["Si", 0.8333, 0.0, 0.1689], ["Si", 0.6667, 0.1667, 0.1689], ["Si", 0.8333, 0.5, 0.1689], ["Si", 0.0, 0.8333, 0.1689], ["Si", 0.0, 0.3333, 0.1689], ["C", 1.0, 0.5, 0.1829], ["C", 0.1667, 0.8333, 0.1829], ["C", 0.0, 0.0, 0.1829], ["C", 0.1667, 0.3333, 0.1829], ["C", 0.3333, 0.6667, 0.1829], ["C", 0.3333, 0.1667, 0.1829], ["C", 0.5, 0.5, 0.1829], ["C", 0.6667, 0.8333, 0.1829], ["C", 0.5, 1.0, 0.1829], ["C", 0.6667, 0.3333, 0.1829], ["C", 0.8333, 0.6667, 0.1829], ["C", 0.8333, 0.1667, 0.1829], ["Si", 1.0, 0.5, 0.2252], ["Si", 0.1667, 0.8333, 0.2252], ["Si", 0.0, 0.0, 0.2252], ["Si", 0.1667, 0.3333, 0.2252], ["Si", 0.3333, 0.6667, 0.2252], ["Si", 0.3333, 0.1667, 0.2252], ["Si", 0.5, 0.5, 0.2252], ["Si", 0.6667, 0.8333, 0.2252], ["Si", 0.5, 1.0, 0.2252], ["Si", 0.6667, 0.3333, 0.2252], ["Si", 0.8333, 0.6667, 0.2252], ["Si", 0.8333, 0.1667, 0.2252], ["C", 0.1667, 0.6667, 0.2393], ["C", 0.3333, 0.0, 0.2393], ["C", 0.1667, 0.1667, 0.2393], ["C", 0.3333, 0.5, 0.2393], ["C", 0.5, 0.8333, 0.2393], ["C", 0.5, 0.3333, 0.2393], ["C", 0.6667, 0.6667, 0.2393], ["C", 0.8333, 0.0, 0.2393], ["C", 0.6667, 0.1667, 0.2393], ["C", 0.8333, 0.5, 0.2393], ["C", 0.0, 0.8333, 0.2393], ["C", 0.0, 0.3333, 0.2393], ["H", 0.1667, 0.6667, 0.2633], ["H", 0.3333, 0.0, 0.2633], ["H", 0.1667, 0.1667, 0.2633], ["H", 0.3333, 0.5, 0.2633], ["H", 0.5, 0.8333, 0.2633], ["H", 0.5, 0.3333, 0.2633], ["H", 0.6667, 0.6667, 0.2633], ["H", 0.8333, 0.0, 0.2633], ["H", 0.6667, 0.1667, 0.2633], ["H", 0.8333, 0.5, 0.2633], ["H", 0.0, 0.8333, 0.2633], ["H", 0.0, 0.3333, 0.2633], ["O", 0.8482, 0.0302, 0.697], ["O", 0.6212, 0.9876, 0.7438], ["O", 0.5016, 0.8917, 0.8009], ["Al", 0.7961, 0.5253, 0.7823], ["O", 0.6126, 0.1289, 0.915], ["Al", 0.9761, 0.1754, 0.9339], ["O", 0.4489, 0.1249, 0.7683], ["O", 0.6388, 0.3098, 0.8668], ["Al", 0.3617, 0.2229, 0.7687], ["O", 0.541, 0.5076, 0.861], ["Al", 0.866, 0.3446, 0.6719], ["O", 0.3515, 0.1772, 0.9638], ["O", 0.4754, 0.6542, 0.7461], ["O", 0.6323, 0.7104, 0.824], ["O", 0.3019, 0.033, 0.9185], ["O", 0.9538, 0.8614, 0.8134], ["O", 0.9704, 0.0061, 0.65], ["Al", 0.8461, 0.3648, 0.9398], ["O", 0.1377, 0.1293, 0.7014], ["Al", 0.1216, 0.949, 0.7094], ["Al", 0.3932, 0.9526, 0.7789], ["Al", 0.8283, 0.8448, 0.9118], ["Al", 0.6738, 0.5191, 0.9376], ["Al", 0.0641, 0.5554, 0.8177], ["O", 0.0875, 0.2618, 0.8346], ["O", 0.6556, 0.6725, 0.9139], ["O", 0.3317, 0.2177, 0.8691], ["Zn", 0.3109, 0.323, 0.9359], ["Al", 0.3611, 0.4716, 0.7332], ["Al", 0.4683, 0.81, 0.7337], ["O", 0.857, 0.1922, 0.6493], ["Zn", 0.6886, 0.7282, 0.7395], ["O", 0.5632, 0.3557, 0.6957], ["O", 0.7465, 0.2382, 0.7029], ["O", 0.3857, 0.3435, 0.7988], ["Al", 0.522, 0.5011, 0.8196], ["O", 0.0245, 0.0092, 0.9615], ["O", 0.1497, 0.3192, 0.9625], ["O", 0.3419, 0.5139, 0.6957], ["O", 0.8148, 0.8304, 0.8709], ["O", 0.1633, 0.8394, 0.9638], ["Al", 0.7759, 0.7852, 0.798], ["O", 0.16, 0.3199, 0.6484], ["O", 0.5152, 0.3501, 0.9192], ["O", 0.3435, 0.1932, 0.6524], ["O", 0.8174, 0.0004, 0.9215], ["O", 0.4702, 0.735, 0.8642], ["Al", 0.8168, 0.8669, 0.6772], ["Al", 0.6746, 0.4851, 0.6676], ["O", 0.6606, 0.822, 0.6499], ["O", 0.4612, 0.9748, 0.6504], ["Al", 0.6199, 0.6982, 0.8682], ["O", 0.0117, 0.505, 0.6498], ["O", 0.1507, 0.7464, 0.6993], ["Al", 0.7794, 0.1123, 0.7215], ["O", 0.5061, 0.5163, 0.9618], ["O", 0.6721, 0.3308, 0.9617], ["O", 0.1265, 0.184, 0.9121], ["Al", 0.6891, 0.0056, 0.7827], ["O", 0.2081, 0.3857, 0.7575], ["O", 0.9263, 0.2091, 0.7464], ["Al", 0.9539, 0.8144, 0.852], ["Al", 0.8951, 0.2333, 0.8339], ["O", 0.7976, 0.1591, 0.8017], ["Al", 0.0385, 0.3912, 0.758], ["O", 0.7044, 0.3505, 0.648], ["O", 0.8231, 0.168, 0.9623], ["O", 0.9907, 0.4915, 0.9641], ["O", 0.3277, 0.635, 0.6497], ["O", 0.3354, 0.6523, 0.9642], ["O", 0.0885, 0.8566, 0.7472], ["Al", 0.4297, 0.7246, 0.8248], ["O", 0.7346, 0.3961, 0.7553], ["O", 0.7509, 0.6553, 0.7712], ["Zn", 0.0881, 0.1733, 0.7409], ["Al", 0.7857, 0.4591, 0.8476], ["Al", 0.6216, 0.1332, 0.8748], ["Al", 0.1909, 0.4711, 0.6716], ["Al", 0.6398, 0.9851, 0.9373], ["O", 0.3111, 0.0237, 0.6998], ["O", 0.6387, 0.8312, 0.9635], ["O", 0.8007, 0.6475, 0.9635], ["O", 0.9902, 0.8246, 0.9144], ["O", 0.2405, 0.7005, 0.832], ["O", 0.6896, 0.4805, 0.8168], ["Al", 0.5053, 0.3508, 0.8798], ["Al", 0.9897, 0.6882, 0.6749], ["O", 0.086, 0.4316, 0.7965], ["O", 0.369, 0.544, 0.816], ["O", 0.4402, 0.807, 0.6953], ["O", 0.3418, 0.5443, 0.9143], ["O", 0.923, 0.4165, 0.8405], ["Al", 0.4823, 0.1528, 0.9398], ["Al", 0.4973, 0.6836, 0.6757], ["O", 0.3755, 0.3092, 0.733], ["O", 0.3215, 0.8114, 0.752], ["O", 0.1562, 0.8179, 0.6498], ["O", 0.5117, 0.0201, 0.9634], ["Al", 0.3252, 0.8813, 0.678], ["O", 0.7676, 0.902, 0.7732], ["Al", 0.4914, 0.6717, 0.9413], ["O", 0.4208, 0.0052, 0.862], ["Al", 0.097, 0.9251, 0.7845], ["O", 0.9081, 0.6366, 0.8644], ["O", 0.6627, 0.7193, 0.6976], ["O", 0.8289, 0.5038, 0.9182], ["Al", 0.2927, 0.0464, 0.8804], ["O", 0.1665, 0.6713, 0.9008], ["O", 0.8396, 0.5124, 0.6919], ["Al", 0.9898, 0.6547, 0.9022], ["Al", 0.7115, 0.3715, 0.7181], ["Zn", 0.1554, 0.5001, 0.9372], ["O", 0.831, 0.6529, 0.6485], ["Zn", 0.1486, 0.2349, 0.8718], ["Al", 0.1333, 0.9505, 0.9404], ["O", 0.9559, 0.8271, 0.6919], ["O", 0.1447, 0.9079, 0.8598], ["O", 0.769, 0.1303, 0.8615], ["O", 0.2442, 0.9205, 0.8026], ["Al", 0.1387, 0.7198, 0.7383], ["Al", 0.2223, 0.3775, 0.8027], ["Al", 0.2708, 0.8765, 0.8386], ["O", 0.9682, 0.3293, 0.9191], ["O", 0.0289, 0.3424, 0.6905], ["Al", 0.0063, 0.1685, 0.6737], ["O", 0.4988, 0.8245, 0.9188], ["Al", 0.3494, 0.7015, 0.8965], ["Al", 0.3693, 0.2149, 0.6927], ["O", 0.0483, 0.5387, 0.7421], ["O", 0.1648, 0.107, 0.7737], ["O", 0.5345, 0.5197, 0.6504], ["O", 0.9726, 0.6216, 0.7974]]}, "definitions": "The barrier for holes is the channel's valence edge less the insulator's, and that for electrons is the insulator's conduction edge less the channel's. By our own rule, the glass's valence edge passes over one filled level for every 20 anions, which in oxides usually puts it 0.2 to 0.7 eV under the highest, and with nitrogen can put it further. Its conduction edge passes over up to as many empty levels that are spread over fewer than ten atoms.", "run_times": ["r²SCAN and HSE06 on the channel's crystal (8 atoms): 8 s on 16 vCPUs (Intel Xeon).", "melt, quench and vibrations of the glass with PET-MAD, 6 runs (125 atoms): 2,875 to 2,987 s each on 4 vCPUs (AMD EPYC).", "r²SCAN relaxation of the glass in the DFT code, 6 runs (125 atoms): 141 to 419 s each on 16 vCPUs (AMD EPYC, Intel Xeon).", "levels of the glass in the DFT code, once with HSE06 and twice with dielectric-dependent PBE0, 6 runs (125 atoms): 167 to 326 s each on 16 vCPUs (AMD EPYC, Intel Xeon).", "melt and quench of the insulator on the channel with PET-MAD, 10 runs (300 atoms): 976 to 2,185 s each on 16 vCPUs (AMD EPYC).", "r²SCAN relaxation of the stack in the DFT code, 10 runs (396 atoms): 149 to 284 s each on 16 vCPUs (AMD EPYC, Intel Xeon)."]}